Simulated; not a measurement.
{"formula": "KGdGeSe4", "space_group": "P2_1", "property": "magnetic ordering temperature, exchange couplings and magnons", "method": {"name": "r²SCAN+rVV10 fit to collinear orders' energies, with a classical Monte Carlo", "program": "The DFT code and UppASD 6.0.2", "known_error": "Our tests had too few crystals with such spins to give its error."}, "notes": ["These values belong to the calculated collinear order, which may well not be the real one, and another order would have others.", "The couplings are from the energies of collinear orders, with the relaxed crystal held. 17 runs were made, in cells of up to 28 atoms. The k-meshes have 12 to 24 points.", "The model leaves out anisotropy, which can hold a collinear order against a small gain.", "The Curie–Weiss temperature is much rougher than an ordering temperature, and can have the wrong sign where couplings compete.", "A coupling's neighbours are the number of such pairs that an atom of its first site has, on average.", "With the same couplings, quantum spins S would have mean-field and Curie–Weiss temperatures (S + 1)/S times as large as these classical ones.", "The model leaves out the spins' dipolar energy, which matters where they order at a few kelvin.", "The remaining notes are on the crystal's structure and ground state.", "The gap in r²SCAN+rVV10 is typically 20 to 30% too narrow, by our tests.", "r²SCAN+rVV10 can choose the wrong magnetic order, or give one to a crystal that really has none."], "caution": "Some of these results are doubtful; see the notes after them.", "values": {"neel_temperature_K": null, "mean_field_temperature_K": null, "curie_weiss_temperature_K": -0.62, "model_keeps_the_order": false, "magnon_bandwidth_meV": null, "mean_spins_with_what_they_induce_μB": {"Gd": 7.0}, "chief_couplings": [{"pair": "Gd–Gd", "distance_Å": 4.59, "neighbours": 2, "spins": "opposed", "J_meV": 0.02}, {"pair": "Gd–Gd", "distance_Å": 5.32, "neighbours": 2, "spins": "opposed", "J_meV": -0.1}, {"pair": "Gd–Gd", "distance_Å": 6.75, "neighbours": 2, "spins": "parallel", "J_meV": 0.03}, {"pair": "Gd–Gd", "distance_Å": 6.98, "neighbours": 2, "spins": "parallel", "J_meV": -0.04}, {"pair": "Gd–Gd", "distance_Å": 8.36, "neighbours": 2, "spins": "opposed", "J_meV": 0.0}, {"pair": "Gd–Gd", "distance_Å": 9.31, "neighbours": 2, "spins": "parallel", "J_meV": 0.0}]}, "structure": {"cell": {"a": 6.752, "b": 6.983, "c": 8.825, "beta": 107.96}, "sites": [["K", "2a", 0.2509, 0, 0.4398], ["Gd", "2a", 0.2685, 0.994, 0.9465], ["Ge", "2a", 0.2802, 0.529, 0.1784], ["Se", "2a", 0.0658, 0.5943, 0.9183], ["Se", "2a", 0.0787, 0.533, 0.349], ["Se", "2a", 0.4638, 0.2709, 0.7723], ["Se", "2a", 0.4904, 0.2536, 0.2118]], "relaxed_in": "r²SCAN+rVV10", "starting_structure": "a calculated one from the Open Quantum Materials Database"}, "ground_state": {"method": "r²SCAN+rVV10", "program": "dft", "energy_above_hull_meV_per_atom": 0, "magnetic_order": "antiferromagnetic", "kind_of_order_is_decided_in_this_method": false}, "notes_on_the_results": {"notes": ["They are fitted to E = −Σ J e·e over pairs of unit vectors, so a positive J favours parallel spins. There are 7 couplings, out to 9.3 Å, which take in those of longer bonds. Of the couplings, 1 is too small to tell from none, and taken as none. The fit misses the energies by 0.00 meV per spin, where those energies span 0.28 meV per spin.", "All of one atom's couplings add up to: Gd +0.17 meV. In such a sum each counts as positive where it favours this order. In the model, parallel spins lie 0.16 meV per spin above this order, with the structure held.", "Cooled in UppASD, the model ends in a spiral or canted state, 0.01 meV per spin below this order. That gain is 14.9% of the cooled state's energy. In that state the Gd–Gd pairs at 5.32 Å that are opposed in this order have a mean cosine of −0.56, and the Gd–Gd pairs at 6.98 Å that are parallel in this order have a mean cosine of −0.38.", "In a classical Monte Carlo (UppASD) the cooled state orders at 0.30 K, against 0.76 K in mean field. Since that state isn't the collinear order that was calculated, neither of its temperatures is given as a value.", "The remaining notes are on the crystal's structure and ground state.", "The magnetic order is undecided, since the lowest states are too close to rank with confidence.", "The gap depends on the order: in r²SCAN+rVV10 and on the same k-points, another state, with a net moment of 7.0 μB per formula unit, has a gap that is 0.05 eV narrower."]}, "run_times": {"this_property": ["r²SCAN+rVV10 single point, 16 runs (spin-polarised): from 10 s (14 atoms, 24 k-points) to 24 s (28 atoms, 12 k-points) on 16 vCPUs, summing to 4.5 min.", "r²SCAN+rVV10 single point (14 atoms, 24 k-points, spin-polarised): 45 s on 4 vCPUs (Intel Xeon).", "UppASD, classical Heisenberg Monte Carlo temperature scan with the model's ground state (2 spins and 12 couplings per cell, supercells of some thousands of spins): 23 s on 16 vCPUs (Intel Xeon).", "Together these used 82 vCPU-minutes."]}}